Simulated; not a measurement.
{"formula": "MnPt3Se8", "space_group": "R-3m", "property": "one free layer's structure and bands, and the energy to peel it off the crystal", "method": {"name": "r²SCAN+rVV10, with HSE06 for the gap that is marked so", "program": "dft", "known_error": "Layers with moments or a Hubbard U are all but untested against measurement, and in our tests of r²SCAN+rVV10 on others its exfoliation energies lay within the wide scatter of measurements for three crystals and 35% under the one measurement for a fourth, the gaps of 11 monolayers were on average a fifth narrower than tunnelling spectra give on a substrate (which itself narrows them), and the ionisation energies of three dichalcogenides were within 0.15 eV of the usual values on a substrate, so that with the narrow gaps their affinities came out 0.4 to 0.6 eV too large, while wide-gap BN's ionisation energy was 1.5 eV too small. Those tests were all without HSE06."}, "notes": ["Those differ slightly, which adds to the error of any difference between the runs, and can by itself fail a check.", "The gap is called direct or indirect in the zone of the layer's magnetic cell.", "The layer's other figures leave out spin–orbit coupling.", "The free layer keeps the order of spins that it has within the crystal, and no other was tried.", "The shortest contact between the crystal's layers is Se–Se.", "The layer was relaxed with about 14 Å of vacuum between its images, keeping its symmetry, and wasn't tested for distortions or unstable vibrations. Its cell is converged to about 0.3% by its stress, with any steps made between relaxations in fixed cells.", "The space group and the ground state are the bulk crystal's, as are the sizes of the errors in the later notes, though their warnings about the method hold for the layer too.", "The remaining notes are on the crystal's structure and ground state.", "r²SCAN+rVV10 can choose the wrong magnetic order, or give one to a crystal that really has none."], "caution": "Some of these results are doubtful; see the notes after them.", "structure": {"free_layer": {"layer_group_in_its_standard_setting": "p-3m1", "cell": {"a": 7.291, "b": 12.626, "gamma": 90.0}, "columns": ["element", "x", "y", "height_Å", "moment_within_its_sphere_μB"], "atoms": [["Mn", 0.0, 0.0, 0.0, -3.25], ["Mn", 0.5, 0.5, 0.0, 3.25], ["Pt", 0.0, 0.5, 0.0, 0.01], ["Pt", 0.25, 0.25, 0.0, 0.0], ["Pt", 0.25, 0.75, 0.0, 0.0], ["Pt", 0.5, 0.0, 0.0, -0.01], ["Pt", 0.75, 0.25, 0.0, 0.0], ["Pt", 0.75, 0.75, 0.0, 0.0], ["Se", 0.0, 0.1659, -1.357, 0.08], ["Se", 0.2489, 0.917, -1.357, 0.07], ["Se", 0.2511, 0.417, -1.357, -0.07], ["Se", 0.5, 0.6659, -1.357, -0.08], ["Se", 0.7489, 0.417, -1.357, -0.07], ["Se", 0.7511, 0.917, -1.357, 0.07], ["Se", 0.0, 0.6667, -1.342, 0.0], ["Se", 0.5, 0.1667, -1.342, 0.0], ["Se", 0.0, 0.3333, 1.342, 0.0], ["Se", 0.5, 0.8333, 1.342, 0.0], ["Se", 0.0, 0.8341, 1.357, 0.08], ["Se", 0.2489, 0.083, 1.357, 0.07], ["Se", 0.2511, 0.583, 1.357, -0.07], ["Se", 0.5, 0.3341, 1.357, -0.08], ["Se", 0.7489, 0.583, 1.357, -0.07], ["Se", 0.7511, 0.083, 1.357, 0.07]], "relaxed_in": "r²SCAN+rVV10"}, "bulk_crystal": {"cell": {"a": 7.307, "c": 17.502}, "sites": [["Mn", "3a", 0, 0, 0], ["Pt", "9e", 0.5, 0, 0], ["Se", "6c", 0, 0, 0.2569], ["Se", "18h", 0.1659, 0.8341, 0.0774]], "relaxed_in": "r²SCAN+rVV10", "starting_structure": "a calculated one from the Alexandria database"}}, "values": {"exfoliation_energy_meV_per_Å2": 19.7, "exfoliation_energy_meV_per_atom": 76, "exfoliation_energy_from_a_better_stacking_meV_per_Å2": 21.0, "layer_band_gap_eV": 0.89, "layer_gap_is_direct": false, "layer_least_direct_gap_eV": 1.0, "layer_valence_top_at": "Γ", "layer_conduction_bottom_at": "S", "layer_band_gap_hse06_eV": 1.01, "layer_band_gap_with_spin_orbit_eV": 0.69, "layer_ionisation_energy_eV": 5.8, "layer_electron_affinity_eV": 4.91, "layer_magnetic_order": "antiferromagnetic", "layer_thickness_between_outermost_nuclei_Å": 2.71, "layer_strain_when_freed_percent": -0.2, "layer_spacing_in_the_crystal_Å": 5.83, "shortest_contact_between_layers_Å": 3.77}, "ground_state": {"method": "r²SCAN+rVV10", "program": "dft", "energy_above_hull_meV_per_atom": 28, "magnetic_order": "antiferromagnetic"}, "notes_on_the_results": {"notes": ["By an estimate from runs of rigid layers, the crystal would gain 1.3 meV/Å² by sliding its layers to another stacking.", "Where the edges lie is less sure than the gap, since other valleys may come close.", "In HSE06, by the DFT code, at the same positions and without spin–orbit coupling, the layer's gap is 1.01 eV. The crystal's gap in HSE06 is 0.16 eV.", "In the DFT code's r²SCAN+rVV10, the layer's gap is 0.69 eV with spin–orbit coupling and 0.89 eV without. The edges weren't searched for, so the gap with it may be narrower. The run with the coupling was started with the spins along the layer's normal.", "The cell given is the layer's magnetic one, with 2 times the area of its chemical cell.", "The remaining notes are on the crystal's structure and ground state.", "Calculated moments can open a gap as narrow as this crystal's in one that is really a metal, as r²SCAN's do in TaSe₂, though a real gap may also be wider."]}, "run_times": {"this_property": ["r²SCAN+rVV10 single point, 11 runs (24 atoms, spin-polarised): from 29 s (15 k-points, cell with vacuum) to 71 s (105 k-points) on 16 vCPUs (AMD EPYC), summing to 9.5 min.", "r²SCAN+rVV10 relaxation in a fixed cell, 4 runs (24 atoms, 15 k-points, spin-polarised, cell with vacuum, 4 steps): 41 to 47 s each on 16 vCPUs (AMD EPYC), summing to 2.9 min.", "r²SCAN+rVV10 single point with band energies, 5 runs (24 atoms, spin-polarised, cell with vacuum): from 54 s (8 k-points, bands at 13 k-points) to 2.8 min (15 k-points, bands at 67 k-points) on 16 vCPUs (AMD EPYC), summing to 9.8 min.", "HSE06 single point with band energies, 3 runs (24 atoms, spin-polarised): from 1.7 min (18 k-points, bands at 3 k-points) to 3.5 min (4 k-points, bands at 5 k-points, cell with vacuum) on 32 vCPUs (AMD EPYC), summing to 7.8 min.", "PBEsol+U single point, 12 runs (24 atoms, spin-polarised): from 18 s (4 k-points) to 43 s (2 k-points, cell with vacuum) on 4 vCPUs (AMD EPYC), summing to 5.8 min.", "PBEsol+U search for the lowest filling of the orbitals, 2 runs (24 atoms, spin-polarised, light settings): 32 s (2 k-points, cell with vacuum) and 40 s (4 k-points) on 4 vCPUs (AMD EPYC).", "HSE06 single point with band energies (24 atoms, 4 k-points, bands at 5 k-points, spin-polarised, cell with vacuum): 3.8 min on 32 vCPUs (AMD EPYC).", "HSE06 single point with band energies (24 atoms, 18 k-points, bands at 3 k-points, spin-polarised): 7.2 min on 32 vCPUs (AMD EPYC).", "r²SCAN+rVV10+SOC single point with band energies (24 atoms, 8 k-points, bands at 13 k-points, cell with vacuum): 18 min on 16 vCPUs (AMD EPYC).", "Together these used 21 vCPU-hours."]}}